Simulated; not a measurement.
{"material": "amorphous SiO₂/largely crystalline HfO₂ with an oxide layer of 50% Ba and 50% Li", "family": "dipole layers between amorphous silica and largely crystalline hafnia", "design": {"dopant": "Li", "codopant": "Ba", "share": 50}, "added_cations_1e14_per_cm2": {"Ba": 3.63, "Li": 3.63}, "method": "Learned potentials made this structure. NEP89 quenched the two films, and PET-MAD relaxed them, and then, with every mass set to 25 u, melted the middle of the stack at 5000 K, held it at 3200 K for 4.5 ps, cooled it to 1400 K in 9 ps and then to 100 K, and relaxed it. r²SCAN at 500 eV (PAW, Γ point, dipole correction) then relaxed it for up to 12 steps, towards 0.12 eV/Å. Atoms tagged 0 stayed where the potentials put them, and those tagged 2 moved as one body. The undoped stacks' and crystalline oxides' values were calculated beforehand in the DFT code, with the same PAW files. A threshold shift is the vacuum step of a blank, which is the same stack with a layer of HfO₂, less this stack's.", "check_against_measurements": "This method missed its check: for six elements, differences between mean shifts were 0.32 V off, where 0.25 was allowed and predicting no change gives 0.44. That supports a large change's direction, and not its size. The other quantities are unchecked. No measured shift was compared for Ba. No measured shift was compared for Li.", "limits": "There is no silicon channel, gate metal or fixed charge, and the layer was put at the interface by hand. The potentials have no explicit long-range electrostatics. PET-MAD's energies favour large dipoles more than r²SCAN's do, so it probably exaggerates differences between layers. The slab's free faces can set its gap. The melt's height is fixed by an assumed volume for each oxide, which the added thickness mostly repeats.", "note": "This is one small glass. Its step scatters from glass to glass by 0.6 to 1.2 V, depending on the layer, so only the mean of many is a prediction. A state's shares are as the DFT code divides it among the atoms, and another division would give other shares.", "zero_of_the_shifts": "The blank only adds HfO₂ to HfO₂, which should shift nothing, yet its vacuum step lies 0.26 ± 0.05 V from that of the stack with no layer, for an unknown cause. So the zero of these shifts is unsure by about that much, and those from the blank were mostly more negative than the measured ones.", "threshold_shift_of_all_cells_V": {"mean": -1.158, "standard_error": 0.077, "cells": 126, "mean_from_the_stack_with_no_layer": -0.893}, "r2SCAN": {"vacuum_step_hafnia_less_silica_eV": -0.608, "slab_gap_eV": 4.252, "highest_filled_state_shares": {"Si": 0.03, "O": 0.94, "Hf": 0.02, "Li": 0.0, "Ba": 0.01}, "lowest_empty_state_shares": {"Si": 0.0, "O": 0.42, "Hf": 0.57, "Li": 0.0, "Ba": 0.01}, "threshold_shift_V": -1.086, "largest_force_left_eV_per_angstrom": 0.082, "dopants": {"Ba": {"effective_coordination_number": 5.13, "oxygen_bond_angstrom": 2.673, "share_of_its_oxygens_on_Si": 0.41, "share_of_its_oxygens_on_Hf": 0.73}, "Li": {"effective_coordination_number": 2.9, "oxygen_bond_angstrom": 1.923, "share_of_its_oxygens_on_Si": 0.73, "share_of_its_oxygens_on_Hf": 0.45}}, "Si_O_Si_bridges": 42, "oxygens_on_one_Si": 12, "O_O_bonds": 0}, "structure_from_the_learned_potentials": {"cell_angstrom": [10.5, 10.5, 29.0], "elements": "Si O O O O O Si O O O O O Si Si O Si O O O Si O O O Si O Si Si Si O O Si Si O Si Si Si O O O Si Si O Si O O Si O O O O O Si O Si O O O O Si O Si O Si O O O O O O O O O O O O O O O Hf Hf O O O O O Hf Hf Hf Hf O O O O O O O Hf O Hf Hf O Hf O Hf Hf O O O O O Hf O O O O O O Hf O O O Hf O O Hf Hf O Hf O O Hf O Hf Hf O Hf O O O O O O Hf Hf Li Ba Li O O O Ba Ba O O O Li Ba Li", "tags": "11011111001111111000010010000111011000100000100000101010101000101110011111122212122121211121221121222221222111211212211212111112221221221112221111111111111111", "positions_angstrom": [[9.361, 2.552, 11.511], [7.88, 8.194, 14.024], [5.498, 1.942, 7.962], [6.061, 7.936, 11.989], [8.134, 1.575, 11.614], [3.835, 7.818, 10.26], [2.652, 6.823, 9.658], [9.695, 4.296, 14.466], [8.62, 5.064, 6.862], [3.021, 6.167, 8.168], [2.989, 0.724, 12.56], [6.437, 4.535, 11.178], [5.183, 8.593, 10.806], [5.574, 3.758, 12.322], [2.926, 6.722, 13.255], [2.896, 5.46, 16.993], [4.145, 4.5, 12.501], [2.45, 4.68, 5.959], [6.457, 4.384, 8.191], [3.416, 8.642, 6.423], [3.221, 0.674, 7.602], [8.125, 5.811, 9.479], [1.993, 8.897, 7.219], [6.089, 3.212, 7.14], [4.739, 8.136, 14.777], [8.752, 9.887, 7.484], [2.376, 6.126, 6.653], [6.188, 8.374, 7.974], [5.011, 3.895, 6.136], [3.654, 1.588, 10.042], [2.752, 5.338, 12.427], [4.119, 1.026, 11.503], [9.232, 0.253, 6.184], [7.914, 5.232, 10.991], [7.692, 7.973, 12.404], [0.744, 7.982, 7.746], [3.233, 3.182, 7.954], [9.786, 8.64, 7.656], [1.234, 7.618, 9.303], [7.53, 5.58, 7.978], [8.826, 3.444, 6.763], [0.48, 1.343, 7.802], [0.002, 1.269, 6.242], [3.533, 9.895, 5.393], [2.424, 5.736, 10.857], [3.462, 3.5, 6.355], [7.404, 2.807, 6.292], [4.726, 8.61, 7.356], [8.807, 0.345, 8.803], [3.287, 2.171, 5.448], [3.274, 6.871, 17.854], [3.953, 1.818, 8.504], [10.382, 2.433, 12.77], [2.821, 0.724, 5.996], [1.542, 4.483, 13.102], [9.991, 2.781, 5.835], [5.221, 2.17, 11.997], [9.069, 2.975, 8.305], [3.493, 7.166, 14.746], [6.768, 6.92, 7.556], [9.789, 1.638, 8.862], [0.836, 6.633, 6.815], [0.485, 3.49, 13.886], [7.237, 9.408, 7.31], [4.956, 10.15, 11.192], [10.344, 1.891, 10.335], [9.056, 4.109, 11.238], [3.229, 7.18, 5.742], [1.272, 0.677, 5.481], [8.145, 6.414, 12.07], [6.524, 3.633, 13.633], [6.215, 8.644, 9.545], [8.724, 5.343, 19.928], [6.454, 2.868, 16.495], [8.881, 2.086, 19.822], [10.052, 5.352, 23.558], [1.995, 5.358, 23.597], [7.563, 3.61, 21.789], [0.166, 1.319, 16.252], [0.847, 0.102, 23.178], [8.711, 1.949, 15.892], [10.09, 3.601, 21.601], [1.996, 8.851, 23.598], [8.725, 7.112, 17.996], [4.797, 5.364, 23.539], [7.795, 2.032, 17.944], [3.428, 8.856, 22.063], [10.173, 3.681, 19.299], [10.171, 6.99, 19.486], [2.219, 7.969, 15.451], [4.798, 1.863, 23.541], [6.575, 0.532, 18.626], [10.089, 7.104, 21.601], [4.838, 7.108, 21.581], [3.906, 1.808, 19.788], [1.487, 10.431, 16.787], [8.68, 5.359, 22.085], [8.964, 0.172, 17.6], [8.68, 1.859, 22.085], [0.848, 7.104, 23.18], [7.565, 7.111, 21.79], [6.088, 0.112, 23.173], [4.797, 8.861, 23.537], [8.066, 9.98, 15.125], [0.849, 3.603, 23.18], [2.309, 0.104, 21.78], [4.837, 3.607, 21.585], [0.513, 2.341, 18.03], [6.004, 8.654, 19.366], [3.754, 5.344, 20.046], [6.09, 3.61, 23.172], [6.674, 0.467, 14.305], [0.875, 8.223, 18.459], [7.237, 5.361, 23.602], [3.442, 8.892, 19.923], [2.312, 3.607, 21.783], [10.052, 8.86, 23.557], [2.402, 8.741, 17.306], [3.789, 5.752, 15.582], [1.999, 1.853, 23.597], [7.207, 8.86, 16.518], [6.09, 7.111, 23.17], [5.778, 5.999, 18.446], [7.417, 5.458, 16.057], [4.564, 7.14, 19.466], [7.593, 5.383, 18.153], [10.018, 10.33, 14.799], [3.429, 1.856, 22.066], [7.24, 1.863, 23.607], [7.561, 0.113, 21.791], [4.65, 3.672, 19.353], [7.237, 8.862, 23.603], [3.428, 5.358, 22.065], [4.795, 10.424, 19.352], [2.309, 7.106, 21.778], [8.679, 8.862, 22.084], [4.007, 9.95, 17.586], [3.718, 4.166, 17.596], [8.896, 3.874, 17.699], [4.836, 0.109, 21.584], [10.057, 1.853, 23.554], [10.088, 0.1, 21.598], [7.75, 9.191, 18.407], [7.774, 3.67, 15.228], [5.183, 4.379, 16.317], [0.619, 0.18, 19.422], [6.443, 7.499, 15.362], [1.367, 5.38, 16.65], [0.764, 5.341, 19.457], [8.572, 9.07, 11.657], [0.493, 10.25, 12.485], [4.306, 0.279, 15.033], [8.998, 8.801, 19.973], [1.154, 2.498, 14.972], [6.559, 3.529, 18.968], [6.834, 1.504, 12.861], [10.09, 6.674, 15.557], [7.903, 10.455, 10.663]]}, "structure_after_r2SCAN": {"cell_angstrom": [10.5, 10.5, 29.0], "elements": "Si O O O O O Si O O O O O Si Si O Si O O O Si O O O Si O Si Si Si O O Si Si O Si Si Si O O O Si Si O Si O O Si O O O O O Si O Si O O O O Si O Si O Si O O O O O O O O O O O O O O O Hf Hf O O O O O Hf Hf Hf Hf O O O O O O O Hf O Hf Hf O Hf O Hf Hf O O O O O Hf O O O O O O Hf O O O Hf O O Hf Hf O Hf O O Hf O Hf Hf O Hf O O O O O O Hf Hf Li Ba Li O O O Ba Ba O O O Li Ba Li", "tags": "11011111001111111000010010000111011000100000100000101010101000101110011111122212122121211121221121222221222111211212211212111112221221221112221111111111111111", "positions_angstrom": [[9.262, 2.508, 11.478], [7.834, 8.204, 13.992], [5.498, 1.942, 7.962], [6.025, 7.922, 11.972], [8.046, 1.513, 11.497], [3.791, 7.766, 10.283], [2.615, 6.792, 9.649], [9.481, 4.214, 14.415], [8.62, 5.064, 6.862], [3.021, 6.167, 8.168], [2.894, 0.702, 12.528], [6.318, 4.568, 11.115], [5.131, 8.572, 10.806], [5.448, 3.761, 12.24], [2.652, 6.693, 13.107], [2.504, 5.372, 16.757], [4.009, 4.481, 12.459], [2.45, 4.68, 5.959], [6.457, 4.384, 8.191], [3.416, 8.642, 6.423], [3.221, 0.674, 7.602], [8.099, 5.815, 9.485], [1.993, 8.897, 7.219], [6.089, 3.212, 7.14], [4.487, 8.045, 14.552], [8.752, 9.887, 7.484], [2.376, 6.126, 6.653], [6.188, 8.374, 7.974], [5.011, 3.895, 6.136], [3.585, 1.559, 10.015], [2.585, 5.271, 12.339], [4.032, 1.002, 11.481], [9.232, 0.253, 6.184], [7.828, 5.216, 10.983], [7.652, 7.954, 12.387], [0.744, 7.982, 7.746], [3.233, 3.182, 7.954], [9.786, 8.64, 7.656], [1.217, 7.617, 9.296], [7.53, 5.58, 7.978], [8.826, 3.444, 6.763], [0.48, 1.343, 7.802], [0.002, 1.269, 6.242], [3.533, 9.895, 5.393], [2.323, 5.64, 10.757], [3.462, 3.5, 6.355], [7.404, 2.807, 6.292], [4.726, 8.61, 7.356], [8.807, 0.345, 8.803], [3.287, 2.171, 5.448], [2.783, 6.765, 17.667], [3.953, 1.818, 8.504], [10.227, 2.368, 12.772], [2.821, 0.724, 5.996], [1.368, 4.415, 12.995], [9.991, 2.781, 5.835], [5.126, 2.171, 11.917], [9.069, 2.975, 8.305], [3.207, 7.131, 14.596], [6.768, 6.92, 7.556], [9.789, 1.638, 8.862], [0.836, 6.633, 6.815], [0.32, 3.478, 13.844], [7.237, 9.408, 7.31], [4.871, 10.124, 11.179], [10.323, 1.898, 10.337], [8.936, 4.061, 11.224], [3.229, 7.18, 5.742], [1.272, 0.677, 5.481], [8.08, 6.376, 12.082], [6.416, 3.617, 13.523], [6.166, 8.651, 9.542], [8.182, 5.245, 19.746], [6.102, 2.732, 16.265], [8.335, 1.969, 19.642], [9.478, 5.249, 23.377], [1.42, 5.255, 23.416], [6.988, 3.507, 21.608], [-0.055, 1.361, 16.118], [0.272, -0.001, 22.997], [8.452, 1.823, 15.791], [9.515, 3.498, 21.42], [1.422, 8.748, 23.416], [8.162, 7.035, 17.839], [4.222, 5.261, 23.358], [7.305, 1.887, 17.804], [2.853, 8.754, 21.882], [9.645, 3.604, 19.16], [9.607, 6.918, 19.305], [1.951, 7.976, 15.288], [4.224, 1.76, 23.36], [6.024, 0.437, 18.448], [9.514, 7.001, 21.42], [4.263, 7.006, 21.4], [3.352, 1.709, 19.603], [1.087, 10.407, 16.79], [8.105, 5.256, 21.904], [8.384, 0.002, 17.42], [8.105, 1.757, 21.904], [0.273, 7.001, 22.999], [6.991, 7.008, 21.609], [5.513, 0.009, 22.992], [4.222, 8.758, 23.356], [7.881, 10.051, 15.19], [0.274, 3.5, 22.999], [1.734, 0.001, 21.598], [4.262, 3.504, 21.403], [0.067, 2.275, 17.958], [5.452, 8.583, 19.293], [3.217, 5.237, 19.857], [5.515, 3.508, 22.991], [6.555, 0.421, 14.167], [0.306, 8.077, 18.19], [6.662, 5.258, 23.421], [2.849, 8.791, 19.698], [1.737, 3.504, 21.601], [9.478, 8.757, 23.376], [1.951, 8.666, 17.182], [3.471, 5.708, 15.416], [1.424, 1.75, 23.416], [6.698, 8.829, 16.318], [5.515, 7.008, 22.988], [5.298, 5.989, 18.278], [7.062, 5.397, 15.898], [4.026, 7.04, 19.3], [7.063, 5.279, 17.973], [9.836, 10.324, 14.744], [2.854, 1.753, 21.884], [6.665, 1.76, 23.426], [6.987, 0.01, 21.61], [4.111, 3.556, 19.181], [6.662, 8.76, 23.422], [2.853, 5.256, 21.884], [4.263, 10.333, 19.194], [1.734, 7.004, 21.597], [8.105, 8.759, 21.902], [3.604, 9.8, 17.404], [3.305, 4.074, 17.378], [8.393, 3.756, 17.518], [4.261, 0.007, 21.403], [9.482, 1.75, 23.372], [9.513, -0.003, 21.417], [7.149, 9.032, 18.231], [7.553, 3.603, 15.177], [4.74, 4.146, 16.045], [0.009, 0.026, 19.24], [6.197, 7.452, 15.118], [1.008, 5.254, 16.315], [0.207, 5.267, 19.209], [8.54, 8.998, 11.574], [0.355, 10.18, 12.474], [4.222, 0.096, 14.94], [8.448, 8.705, 19.794], [1.033, 2.51, 14.928], [6.01, 3.428, 18.757], [6.746, 1.492, 12.759], [9.685, 6.659, 15.473], [7.817, 10.379, 10.607]]}, "run_times": ["melt and quench of 2 cells with the learned potential PET-MAD, 64 runs (158 atoms): 1,966 to 4,964 s each on 4 vCPUs (AMD EPYC, Intel Xeon).", "r²SCAN relaxation, 126 runs (158 atoms): 101 to 1,729 s each on 16 vCPUs (AMD EPYC, Intel Xeon).", "HSE06 single point, 4 runs (158 atoms): 410 to 620 s each on 16 vCPUs (AMD EPYC)."]}